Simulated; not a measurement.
{"formula": "Sc", "space_group": "P6_3/mmc", "property": "relaxed structure and ground state", "method": {"name": "PBEsol", "program": "dft", "in_general": "The crystal is relaxed with density functional theory in a plane-wave PAW code, using PBEsol, a GGA functional, with spin. DFT starts from a learned potential's guess (PET-MAD or PET-OMat) where that lies near the starting structure, and from the starting structure too where the guess goes far. A few collinear magnetic orders are tried wherever a moment survives, and the relaxation keeps the starting symmetry unless such an order lowers it. All this is at 0 K, for perfectly ordered crystals, without zero-point energy, spin–orbit coupling, a Hubbard U or long-range dispersion forces."}, "structure": {"cell": {"a": 3.277, "c": 5.082}, "sites": [["Sc", "2c", "1/3", "2/3", 0.25]], "relaxed_in": "PBEsol", "starting_structure": "a measured one from the Crystallography Open Database", "before_relaxation": {"space_group": "P6_3/mmc", "cell": {"a": 3.309, "c": 5.268}, "sites": [["Sc", "2c", "1/3", "2/3", 0.25]]}}, "values": {"volume_Å3_per_atom": 23.64, "density_g_per_cm3": 3.16, "formation_energy_eV_per_atom": 0.0, "band_gap_eV": 0.0, "magnetic_order": "none"}, "measured": ["Measured at an unlisted temperature: a = 3.309 Å and c = 5.268 Å (Saw et al., Physical Review B, 1983; COD 9011704). The relaxed volume is 5.4% smaller."], "notes_on_the_results": {"notes": ["Relaxed Sc: space group P6_3/mmc, 2 atoms in the primitive cell, 23.64 Å³ per atom, 3.16 g/cm³", "Neighbours: Sc has 12 Sc (6 at 3.17 and 6 at 3.28 Å) [anticuboctahedron].", "Formation energy: 0.000 eV per atom, from hcp Sc (space group P6_3/mmc).", "Magnetism: no moments. No lower state came from starting with parallel or opposed spins. The first, coarse run had moments, which died in the relaxation.", "Band gap (PBEsol): none, so it is a metal. The density of states at the Fermi level, averaged over about 0.1 eV, is 1.95 per eV per atom."]}, "run_times": {"this_calculation": ["PBEsol single point, 7 runs: from 1 s (2 atoms, 1,521 k-points, light settings) to 12 s (4 atoms, 882 k-points, spin-polarised, light settings) on 4 vCPUs, summing to 32 s.", "PBEsol relaxation, 3 runs (2 atoms): from 9 s (5,200 k-points, 3 steps) to 45 s (2,250 k-points, spin-polarised, 5 steps) on 4 vCPUs (Intel Xeon), summing to 85 s.", "PBEsol single point with band energies (2 atoms, 1,152 k-points, bands at 326 k-points): 2 s on 4 vCPUs (AMD EPYC).", "Together these used 7.9 vCPU-minutes."]}}